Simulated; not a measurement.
{"molecule": "SiH3(OiPr)", "what": "How isopropoxysilane ionises, takes up an electron and breaks into ions, in the gas", "formula": "C3H10OSi", "ligands": {"OiPr": "isopropoxo"}, "about": "Each species is calculated as one molecule in vacuum, in its lowest form found. Molecules are chosen to fill series, and some have never been made.", "series": ["The ions of MH3(OiPr), in the gas", "The ions of Si(OiPr)X3, in the gas", "The ions of SiH3X, in the gas", "Ions by the loss of H from MH3(OiPr), in the gas", "Ions by the loss of X from Si(OiPr)X3, in the gas", "Ions by the loss of H from SiH3X, in the gas", "Ions by the loss of OiPr from MH3(OiPr), in the gas", "Ions by the loss of OiPr from Si(OiPr)X3, in the gas", "Ions by the loss of X from SiH3X, in the gas"], "method": {"program": "PySCF 2.15.1, with density fitting. Our own code converges most of its orbitals, by direct minimisation, moves the atoms, and does some of its sums in a faster order.", "structures": "Relaxed in ωB97X-D3(BJ) and def2-TZVP (def2-SVP on C and H past 12 atoms), with core potentials beyond Kr, and with diffuse s and p functions for an anion. Differences of its forces gave the harmonic vibrations. Hirshfeld's charges and spins rest on spherical, spin-restricted Hartree–Fock atoms in their ground configurations, with fractional fillings.", "search": "A neutral's shapes, conformers and spins were searched with the learned potential OrbMol-v2, and then with DFT. Each ion was relaxed in its likely spins, first in def2-SVP, from the neutral's structure, from forms that the potential proposed and, with up to 8 atoms, from stretched and bent ones. It's the lowest form that any start reached, even if its bonds changed. Other isomers weren't searched for, and may lie lower.", "energies": "Differences of single points on those structures, with all electrons and scalar relativity (X2C), in x2c-TZVPPall with diffuse s, p and d functions (on H, x2c-TZVPall with a diffuse s). Each electronic state is the lowest found in ωB97X-D3(BJ), and the other methods start from it. Open shells are unrestricted, and so is a singlet where that was found to lower it. The main method is ωB97M-V, whose VV10 term is added after convergence, and B2GP-PLYP is a double hybrid. Each species has the spin that is lowest in ωB97M-V, unless all three other functionals put another lower. PBE0, and r²SCAN more so, tend to spread a hole or an extra electron too widely, which makes such ions too stable. An anion counts only if it holds its electron, in ωB97M-V and at its own structure, since the energy of one that doesn't depends on the basis.", "CCSD(T)": "On BHandHLYP's determinant of the same state, in x2c-QZVPPall with diffuse s to f functions (on H, x2c-TZVPPall with diffuse s and p). The empty orbitals are cut to the natural ones with fillings over about 10⁻⁴, and MP2 adds the rest. The valence is correlated, with the outer core of groups 1 to 12 and the filled d shell of groups 13 and 14. It isn't extrapolated to a complete basis.", "shared_terms": "Every method's value includes the same spin–orbit shift, from two-component X2C with Boettger's screening, in a split-valence basis, with 30% exact and 70% non-collinear Slater exchange, whose spin part is scaled where a transition metal's spin would otherwise change. In tests that scaling itself lowered a state by up to 0.14 eV (2% of an ionisation energy), and which states had it isn't recorded. The shift can also miss much of a degenerate level's lowering, which matters most in small radicals of heavy metals. Adiabatic values and thresholds are for 0 K, with the same unscaled zero-point energies. Vertical ones have none. An affinity is positive where the anion lies below the neutral.", "neutrals_whose_search_was_refined_in_PBE0-D3(BJ)_in_dft": ["SiH3(OiPr)", "SiH2(OiPr)", "SiH3", "OiPr"]}, "checks_against_measurements": ["On 58 measured vertical ionisation energies of main-group molecules (all closed-shell, and mostly halides, hydrides and organics), ωB97M-V is off by a mean of 0.14 eV (1.3%), which passes the limit of 3% that was set beforehand, as do its trends. It had no case like this one, so this counts as unchecked.", "On 34 measured adiabatic ionisation energies of main-group molecules (mostly small hydrides, halides and alkyls, and none of Ga, In, Sn or Zn), ωB97M-V is off by a mean of 0.16 eV (1.6%), which passes the limit of 3% that was set beforehand, as do its trends. It had no case like this one, so this counts as unchecked.", "On 16 measured thresholds of dissociative ionisation (of halomethanes, three hydrides and three carbonyls), ωB97M-V is off by a mean of 0.25 eV (2.1%), which passes the limit of 3% that was set beforehand, as do its trends. It had no case like this one, so this counts as unchecked.", "Vertical affinities and the other thresholds have no check of their own."], "check_of_the_search": "120 of these molecules, of up to 25 atoms, were drawn at random and calculated again from other starts, with twice the search. Of 63 main-group ones, 59 kept their ionisation energies and adiabatic affinity within 0.05 eV (about 0.5% of an ionisation energy), and in 1 a value changed by over 0.2 eV or only one search found the ion. Of 57 with a transition metal, 54 kept their ionisation energies and adiabatic affinity within 0.05 eV (about 0.5% of an ionisation energy), and in none a value changed by over 0.2 eV or only one search found the ion.", "check_in_a_second_code": "Psi4 1.11 repeated ωB97M-V's single points for 56 small molecules drawn at random, from its own first guess and with no search for the electronic state. Of 99 adiabatic ionisation energies and affinities, 88 agree within 0.02 eV (about 0.2% of an ionisation energy, or 1% of an affinity), and 9 differ by over 0.1 eV. In 8 of those Psi4's total energies are the higher, as they would be if it stopped in a higher state. The median difference is 0.3 meV. ", "ionisation": {"vertical_ionisation_energy": {"eV": {"ωB97M-V": 10.25, "PBE0-D3(BJ)": 9.99, "r²SCAN-D4": 9.8, "B2GP-PLYP-D3(BJ)": 10.38, "CCSD(T)": 10.44}, "agreement": "They agree on its sign, and span 0.64 eV (6% of ωB97M-V's).", "of_which_eV": {"spin–orbit": 0.0}}, "adiabatic_ionisation_energy": {"eV": {"ωB97M-V": 9.67, "PBE0-D3(BJ)": 9.49, "r²SCAN-D4": 9.37, "B2GP-PLYP-D3(BJ)": 9.74, "CCSD(T)": 9.87}, "agreement": "They agree on its sign, and span 0.50 eV (5% of ωB97M-V's).", "of_which_eV": {"zero-point": -0.08, "spin–orbit": 0.0}}, "the_ion's_relaxation_from_the_neutral's_structure_in_ωB97M-V_eV": -0.5, "the_orbital_that_is_emptied_in_ωB97M-V": {"percent_on": {"O 2p": 57, "H 1s": 21, "C 2p": 18}, "rms_radius_Å": 1.8, "without_that_electron_it_is_a": "doublet"}}, "attachment": {"notes": ["At the neutral's structure, SiH3(OiPr)⁻ isn't bound in these calculations, so no vertical affinity is given.", "No form of SiH3(OiPr)⁻ was found that holds its electron and lies less than 1 eV above SiH3(OiPr), in ωB97X-D3(BJ) and without zero-point energy."]}, "breaking": {"a_threshold_is": "The least energy that an electron has to bring, for two parts at rest in their lowest forms. An ion can appear later than that, since no barrier or rate of breaking is calculated, and attachment happens only at the molecule's resonances, which aren't calculated either. A negative threshold means that the step gives out energy. To break a bond into neutrals or an ion pair, an electron usually has to excite the molecule first, which can take several eV more than the energy given. Only the breaks that are listed were calculated, and another, such as one within a ligand or the loss of H2 or HX, may need less.", "breaks": [{"parts": [{"species": "SiH2(OiPr)", "name": "dihydrido(isopropoxo)silicon", "spins": {"SiH2(OiPr)": "doublet", "SiH2(OiPr)⁺": "singlet", "SiH2(OiPr)⁻": "singlet"}, "in_ωB97M-V_eV": {"adiabatic ionisation energy": 6.67, "adiabatic electron affinity": 1.38}}, {"species": "H", "name": "hydrogen atom", "spins": {"H": "doublet", "H⁺": "singlet", "H⁻": "singlet"}, "in_ωB97M-V_eV": {"adiabatic ionisation energy": 13.45, "adiabatic electron affinity": 0.76}}], "thresholds": [{"bond dissociation energy at 0 K": "SiH3(OiPr) → SiH2(OiPr) + H", "eV": {"ωB97M-V": 3.93, "PBE0-D3(BJ)": 3.7, "r²SCAN-D4": 3.7, "B2GP-PLYP-D3(BJ)": 3.82, "CCSD(T)": 3.92}, "agreement": "They agree on its sign, and span 0.23 eV (6% of ωB97M-V's).", "of_which_eV": {"zero-point": -0.27, "spin–orbit": 0.0}}, {"dissociative ionisation": "e⁻ + SiH3(OiPr) → SiH2(OiPr)⁺ + H + 2 e⁻", "eV": {"ωB97M-V": 10.6, "PBE0-D3(BJ)": 10.57, "r²SCAN-D4": 10.63, "B2GP-PLYP-D3(BJ)": 10.53, "CCSD(T)": 10.7}, "agreement": "They agree on its sign, and span 0.17 eV (2% of ωB97M-V's).", "of_which_eV": {"zero-point": -0.23, "spin–orbit": 0.0}, "dissociation_energy_of_SiH3(OiPr)⁺_into_these_in_ωB97M-V_eV": 0.93}, {"dissociative ionisation": "e⁻ + SiH3(OiPr) → SiH2(OiPr) + H⁺ + 2 e⁻", "eV": {"ωB97M-V": 17.38, "PBE0-D3(BJ)": 17.33, "r²SCAN-D4": 17.31, "B2GP-PLYP-D3(BJ)": 17.4, "CCSD(T)": 17.53}, "agreement": "They agree on its sign, and span 0.22 eV (1% of ωB97M-V's).", "of_which_eV": {"zero-point": -0.27, "spin–orbit": 0.0}, "dissociation_energy_of_SiH3(OiPr)⁺_into_these_in_ωB97M-V_eV": 7.71}, {"dissociative attachment": "e⁻ + SiH3(OiPr) → SiH2(OiPr)⁻ + H", "eV": {"ωB97M-V": 2.55, "PBE0-D3(BJ)": 2.5, "r²SCAN-D4": 2.56, "B2GP-PLYP-D3(BJ)": 2.66, "CCSD(T)": 2.61}, "agreement": "They agree on its sign, and span 0.16 eV (6% of ωB97M-V's).", "of_which_eV": {"zero-point": -0.33, "spin–orbit": 0.0}}, {"dissociative attachment": "e⁻ + SiH3(OiPr) → SiH2(OiPr) + H⁻", "eV": {"ωB97M-V": 3.17, "PBE0-D3(BJ)": 3.11, "r²SCAN-D4": 3.02, "B2GP-PLYP-D3(BJ)": 3.32, "CCSD(T)": 3.2}, "agreement": "They agree on its sign, and span 0.30 eV (9% of ωB97M-V's).", "of_which_eV": {"zero-point": -0.27, "spin–orbit": 0.0}}, {"ion pair": "e⁻ + SiH3(OiPr) → SiH2(OiPr)⁺ + H⁻ + e⁻", "eV": {"ωB97M-V": 9.84, "PBE0-D3(BJ)": 9.99, "r²SCAN-D4": 9.95, "B2GP-PLYP-D3(BJ)": 10.03, "CCSD(T)": 9.97}, "agreement": "They agree on its sign, and span 0.19 eV (2% of ωB97M-V's).", "of_which_eV": {"zero-point": -0.23, "spin–orbit": 0.0}}]}, {"parts": [{"species": "SiH3", "name": "silyl radical", "spins": {"SiH3": "doublet", "SiH3⁺": "singlet", "SiH3⁻": "singlet"}, "in_ωB97M-V_eV": {"adiabatic ionisation energy": 7.97, "adiabatic electron affinity": 1.45}}, {"species": "OiPr", "name": "isopropoxyl radical", "spins": {"OiPr": "doublet", "OiPr⁺": "singlet", "OiPr⁻": "singlet"}, "in_ωB97M-V_eV": {"adiabatic ionisation energy, to OiPr⁺ (rearranged)": 5.56, "adiabatic electron affinity": 1.72}, "notes": ["OiPr⁺ has 1 stretched or broken C–H bond (1.89 Å) and 1 new O–H contact at a bonding distance (0.98 Å).", "In the search's def2-SVP, the lowest form with the neutral's bonds is a triplet 4.2 eV higher, which may not be a minimum."]}], "thresholds": [{"bond dissociation energy at 0 K": "SiH3(OiPr) → SiH3 + OiPr", "eV": {"ωB97M-V": 4.75, "PBE0-D3(BJ)": 4.47, "r²SCAN-D4": 4.41, "B2GP-PLYP-D3(BJ)": 4.77, "CCSD(T)": 4.8}, "agreement": "They agree on its sign, and span 0.39 eV (8% of ωB97M-V's).", "of_which_eV": {"zero-point": -0.22, "spin–orbit": 0.0}}, {"dissociative ionisation": "e⁻ + SiH3(OiPr) → SiH3⁺ + OiPr + 2 e⁻", "eV": {"ωB97M-V": 12.73, "PBE0-D3(BJ)": 12.7, "r²SCAN-D4": 12.75, "B2GP-PLYP-D3(BJ)": 12.78, "CCSD(T)": 12.9}, "agreement": "They agree on its sign, and span 0.20 eV (2% of ωB97M-V's).", "of_which_eV": {"zero-point": -0.19, "spin–orbit": 0.0}, "dissociation_energy_of_SiH3(OiPr)⁺_into_these_in_ωB97M-V_eV": 3.06}, {"dissociative ionisation": "e⁻ + SiH3(OiPr) → SiH3 + OiPr⁺ (rearranged) + 2 e⁻", "eV": {"ωB97M-V": 10.32, "PBE0-D3(BJ)": 10.12, "r²SCAN-D4": 10.09, "B2GP-PLYP-D3(BJ)": 10.36, "CCSD(T)": 10.46}, "agreement": "They agree on its sign, and span 0.37 eV (4% of ωB97M-V's).", "of_which_eV": {"zero-point": -0.17, "spin–orbit": 0.0}, "dissociation_energy_of_SiH3(OiPr)⁺_into_these_in_ωB97M-V_eV": 0.64}, {"dissociative attachment": "e⁻ + SiH3(OiPr) → SiH3⁻ + OiPr", "eV": {"ωB97M-V": 3.31, "PBE0-D3(BJ)": 3.16, "r²SCAN-D4": 3.14, "B2GP-PLYP-D3(BJ)": 3.52, "CCSD(T)": 3.43}, "agreement": "They agree on its sign, and span 0.38 eV (11% of ωB97M-V's).", "of_which_eV": {"zero-point": -0.27, "spin–orbit": 0.0}}, {"dissociative attachment": "e⁻ + SiH3(OiPr) → SiH3 + OiPr⁻", "eV": {"ωB97M-V": 3.03, "PBE0-D3(BJ)": 2.85, "r²SCAN-D4": 2.74, "B2GP-PLYP-D3(BJ)": 2.99, "CCSD(T)": 2.97}, "agreement": "They agree on its sign, and span 0.29 eV (10% of ωB97M-V's).", "of_which_eV": {"zero-point": -0.27, "spin–orbit": 0.0}}, {"ion pair": "e⁻ + SiH3(OiPr) → SiH3⁻ + OiPr⁺ (rearranged) + e⁻", "eV": {"ωB97M-V": 8.87, "PBE0-D3(BJ)": 8.81, "r²SCAN-D4": 8.82, "B2GP-PLYP-D3(BJ)": 9.11, "CCSD(T)": 9.09}, "agreement": "They agree on its sign, and span 0.30 eV (3% of ωB97M-V's).", "of_which_eV": {"zero-point": -0.22, "spin–orbit": 0.0}}]}], "notes": ["In ωB97M-V the lowest dissociative ionisation here is e⁻ + SiH3(OiPr) → SiH3 + OiPr⁺ (rearranged) + 2 e⁻, at 10.32 eV. It's the lowest in the other methods too.", "Of the thresholds given, the lowest whose ion keeps its own bonds is e⁻ + SiH3(OiPr) → SiH2(OiPr)⁺ + H + 2 e⁻, at 10.60 eV.", "In ωB97M-V the lowest dissociative attachment here is e⁻ + SiH3(OiPr) → SiH2(OiPr)⁻ + H, at 2.55 eV. It's the lowest in the other methods too."]}, "structures": [{"species": "SiH3(OiPr)", "spin": "singlet", "in_ωB97X-D3(BJ)": {"parts": [{"part": "Si", "count": 1, "Hirshfeld_charge_e": 0.37}, {"part": "H", "count": 3, "distances_Å": {"Si–H": 1.49}, "Hirshfeld_charge_e": -0.09}, {"part": "OiPr", "count": 1, "distances_Å": {"Si–O": 1.643}, "Hirshfeld_charge_e": -0.12}], "angles_degrees": {"H–Si–H": [108, 110], "H–Si–O": [107, 111, 112]}, "zero_point_energy_eV": 3.39, "atoms_Å": "Si 0.000 0.000 0.000; H -0.918 0.700 0.943; H -0.200 -1.466 0.183; H -0.312 0.377 -1.398; C 3.056 1.452 1.846; C 2.163 0.253 1.565; C 2.925 -1.067 1.582; O 1.558 0.441 0.279; H 3.843 1.522 1.078; H 2.470 2.383 1.826; H 3.536 1.360 2.833; H 1.367 0.217 2.336; H 2.253 -1.911 1.364; H 3.387 -1.239 2.567; H 3.720 -1.051 0.819"}}, {"species": "SiH3(OiPr)⁺", "spin": "doublet", "⟨S²⟩_in_ωB97M-V": 0.75, "starts_relaxed": {"by the learned potential": 24, "by DFT": 3}, "in_ωB97X-D3(BJ)": {"parts": [{"part": "Si", "count": 1, "Hirshfeld_charge_e": 0.51, "Hirshfeld_spin": 0.03}, {"part": "H", "count": 2, "distances_Å": {"Si–H": 1.479}, "Hirshfeld_charge_e": -0.03, "Hirshfeld_spin": 0.02}, {"part": "H", "count": 1, "distances_Å": {"Si–H": 1.468}, "Hirshfeld_charge_e": -0.02, "Hirshfeld_spin": 0.0}, {"part": "OiPr", "count": 1, "distances_Å": {"Si–O": 1.759}, "Hirshfeld_charge_e": 0.57, "Hirshfeld_spin": 0.93}], "angles_degrees": {"H–Si–H": [113, 115, 116], "H–Si–O": [103, 104]}, "zero_point_energy_eV": 3.307, "atoms_Å": "Si 0.000 0.000 0.000; H 1.294 -0.432 -0.570; H 0.108 1.192 0.864; H -1.132 -0.011 -0.934; C 1.481 -0.943 2.638; C 0.348 -1.795 2.130; C 0.859 -3.241 1.556; O -0.400 -1.299 1.117; H 2.219 -0.729 1.849; H 1.089 0.012 3.026; H 1.998 -1.460 3.459; H -0.360 -2.164 2.906; H -0.002 -3.823 1.207; H 1.347 -3.713 2.419; H 1.567 -3.025 0.745"}}], "run_times": ["ωB97X-D3(BJ) relaxations of a neutral species, with its vibrations, and its single points in four functionals and with spin–orbit coupling, and its ions at that structure, its Hartree–Fock orbitals and its dipole in small fields, in PySCF, 5 runs (1 to 15 atoms): 6 to 763 s each on 4 vCPUs (AMD EPYC, Intel Xeon).", "CCSD(T) in a quadruple-zeta basis, in PySCF, 12 runs (11 to 15 atoms): 56 to 1,137 s each on 8 vCPUs (AMD EPYC, Intel Xeon).", "search over the ions' shapes, conformers and spins, with the learned potential OrbMol-v2, 4 runs (4 to 15 atoms): 14 to 86 s each on 4 vCPUs (AMD EPYC).", "ωB97X-D3(BJ) relaxations of a cation, with its vibrations, and its single points in four functionals and with spin–orbit coupling, in PySCF, 5 runs (1 to 15 atoms): 4 to 515 s each on 4 vCPUs (AMD EPYC, Intel Xeon).", "ωB97X-D3(BJ) relaxations of an anion, in PySCF (15 atoms): 325 s on 4 vCPUs (AMD EPYC).", "ωB97X-D3(BJ) relaxations of an anion, with its vibrations, and its single points in four functionals and with spin–orbit coupling, in PySCF, 4 runs (1 to 14 atoms): 4 to 509 s each on 4 vCPUs (AMD EPYC).", "CCSD(T) in a quadruple-zeta basis, in PySCF, 6 runs (1 to 4 atoms): 4 to 25 s each on 4 vCPUs (AMD EPYC)."]}